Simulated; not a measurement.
{"formula": "CaRh3SnSi", "space_group": "P-6m2", "property": "relaxed structure and formation energy", "method": {"name": "r²SCAN", "program": "dft", "known_error": "On alloys and other crystals with few anions or none in our tests, it missed measured formation enthalpies by 0.05 eV per atom and volumes by 1.5% on average. Its competing phases and elements may have used any of our builds. Put on one zero, their energies agreed within 0.13 meV per atom in nine of ten, but about one magnetic run in fifty ended in another state."}, "notes": ["A learned potential took the relaxation's first steps, and DFT finished it. No distortion of lower symmetry was looked for, except any that an order of spins or orbitals brings, so the crystal may be unstable against one.", "The values with spin–orbit coupling rest on a further run, with no atom moved. All the others leave it out.", "The hull is built from a list of measured and predicted phases of these elements, in the same method. Most of those were relaxed by a learned potential and then loosely by DFT, which in a few left the potential's cell as it was.", "In our tests the cohesive energies of 22 transition metals missed by 0.4 eV per atom on average, and a compound carries its elements' errors in proportion.", "The states at the Fermi level are averaged over about 0.1 eV.", "The formation energy is relative to fcc Ca, fcc Rh, grey Sn and diamond Si.", "Our list of phases has no other structure of this formula, so none was compared.", "r²SCAN puts grey tin, the reference for Sn, about 0.1 eV per atom too far below white tin, the metal (against the real difference in Mehl et al., arXiv:2010.07168). So a metal's formation energy can be about 0.1 eV too high for each Sn atom, as our fit to measured intermetallics also finds, with a wide scatter. That changes its energy above the hull only where elemental Sn is a competing phase."], "structure": {"cell": {"a": 5.77, "c": 3.76}, "sites": [["Ca", "1a", 0, 0, 0], ["Rh", "3k", 0.5107, 0.4893, 0.5], ["Sn", "1c", "1/3", "2/3", 0], ["Si", "1e", "2/3", "1/3", 0]], "relaxed_in": "r²SCAN", "before_relaxation": {"source": "a calculated one from the Open Quantum Materials Database", "space_group": "P-6m2", "cell": {"a": 5.824, "c": 3.788}, "sites": [["Ca", "1a", 0, 0, 0], ["Rh", "3k", 0.5106, 0.4894, 0.5], ["Sn", "1c", "1/3", "2/3", 0], ["Si", "1e", "2/3", "1/3", 0]]}}, "values": {"formation_energy_eV_per_atom": -0.728, "energy_above_hull_meV_per_atom": 73, "cohesive_energy_eV_per_atom": 5.12, "band_gap_eV": 0.0, "states_at_fermi_level_per_eV_per_atom": 0.31, "unenhanced_sommerfeld_coefficient_mJ_per_K2_per_mol_of_atoms": 0.72, "density_g_per_cm3": 7.59, "volume_Å3_per_atom": 18.07, "magnetic_order": "none", "formation_energy_with_spin_orbit_eV_per_atom": -0.725, "band_gap_with_spin_orbit_eV": 0.0, "states_at_fermi_level_with_spin_orbit_per_eV_per_atom": 0.31, "dimensions_of_bonding": 3, "is_polar": false, "nearest_neighbours_Å": {"Rh–Si": 2.44, "Rh–Sn": 2.58, "Ca–Sn": 3.33}, "neighbours": {"Ca": "3 Sn at 3.33 Å, 3 Si at 3.33 Å, 12 Rh at 3.45 Å and 2 Ca at 3.76 Å", "Rh": "2 Si at 2.44 Å, 2 Sn at 2.58 Å, 4 Rh (2 at 2.70 and 2 at 3.07 Å) and 4 Ca at 3.45 Å", "Sn": "6 Rh at 2.58 Å, 3 Ca at 3.33 Å and 3 Si at 3.33 Å", "Si": "6 Rh at 2.44 Å, 3 Ca at 3.33 Å and 3 Sn at 3.33 Å"}, "shortest_distances_of_other_pairs_Å": {"Sn–Sn": 3.76, "Si–Si": 3.76}, "lowest_mixture_of_other_formulas": [{"formula": "Ca2Rh5SnSi2", "space_group": "P4/mbm", "share_of_atoms": 0.488, "formation_energy_eV_per_atom": -0.859, "structure_is_from": "Alexandria"}, {"formula": "CaRh6Sn3Si", "space_group": "P-6m2", "share_of_atoms": 0.224, "formation_energy_eV_per_atom": -0.651, "structure_is_by_analogy": true}, {"formula": "Ca5Rh19Si12", "space_group": "P-62m", "share_of_atoms": 0.146, "formation_energy_eV_per_atom": -0.978, "structure_is_by_analogy": true}, {"formula": "CaRh2Sn2", "space_group": "P4/nmm", "share_of_atoms": 0.142, "formation_energy_eV_per_atom": -0.658, "structure_is_from": "Alexandria"}], "energy_above_that_mixture_meV_per_atom": 73}, "notes_on_the_results": {"notes": ["No lower state came from starting with parallel spins."]}, "run_times": {"relaxation_and_ground_state": ["The learned potential PET-MAD, first guess at the structure, which DFT may not use (6 atoms): 11 s on 4 vCPUs (AMD EPYC).", "r²SCAN single point, 5 runs (6 atoms): from 7 s (96 k-points, spin-polarised) to 13 s (360 k-points, spin-polarised, light settings) on 4 vCPUs (AMD EPYC), summing to 51 s.", "r²SCAN relaxation (6 atoms, 490 k-points, 5 steps): 17 s on 4 vCPUs (AMD EPYC).", "r²SCAN single point with band energies (6 atoms, 539 k-points, bands at 190 k-points): 16 s on 4 vCPUs (AMD EPYC).", "r²SCAN single point with density of states (6 atoms, 200 k-points, 1,600-point k-mesh for the density of states): 11 s on 4 vCPUs (AMD EPYC).", "r²SCAN+SOC single point with density of states (6 atoms, 200 k-points, 1,600-point k-mesh for the density of states): 15 s on 16 vCPUs (AMD EPYC).", "Together these used 11 vCPU-minutes."]}}